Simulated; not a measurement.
{"formula": "WRh2Ir", "space_group": "Cmcm", "property": "orbital make-up of the electronic states", "method": {"name": "r²SCAN, with Löwdin's projections of the states", "program": "our DFT code", "known_error": "In our tests on 61 crystals, our DFT code and VASP agreed within 0.05 eV on a centre and 1 point on a share nine times in ten, but another choice of orbitals often changes a share by 10 to 60% of itself, and typically moves a centre by 0.1 eV, or by 0.3 for an early metal's d and 0.7 for a metal's p."}, "notes": ["Our DFT code projects the states on free atoms' orbitals, made orthogonal by Löwdin's method, and our own script averages over energy, so counts and shares are approximate.", "A shell's centre is the mean energy of the middle 80% of its filled states, over all its element's atoms, and its marks are the means around their 10% and 90% points. Its count includes its share of the bonds, so a formally empty shell has one too.", "Energies are from the Fermi level, and states are counted down to −12 eV, or −17 for W 5d. A shell may have gaps between its marks, so its centre is a mean and needn't be a level. Weight in a distant band can pull a mark far out, and the centre too.", "Densities of states are of both spins, and are converged to about 5%, except beside narrow peaks and in dips. Those at the Fermi level are averaged over about 0.1 eV, so beside a steep edge they take in its tail.", "The rest of the states lies in shells that aren't named, such as most elements' outer s, or in no orbital, as between the atoms. Most metals' empty p shells aren't projected on, so their neighbours' counts and shares take in part of that weight.", "These states are calculated without spin–orbit coupling, which would split Ir 5d and W 5d."], "values": {"filled_shells": {"W 5d": {"electrons_per_atom": 4.8, "centre_eV": -3.75, "lower_mark_eV": -6.5, "upper_mark_eV": -1.2}, "Rh 4d": {"electrons_per_atom": 8.2, "centre_eV": -3.6, "lower_mark_eV": -6.2, "upper_mark_eV": -1.3}, "Ir 5d": {"electrons_per_atom": 7.8, "centre_eV": -3.91, "lower_mark_eV": -6.3, "upper_mark_eV": -1.3}}, "states_at_the_fermi_level_per_eV_per_atom": 0.68, "mean_states_per_eV_per_atom_in_ranges_from_the_fermi_level": {"−1.5 to 0 eV": 0.69, "−0.3 to 0 eV": 0.56, "0 to 0.3 eV": 0.75, "0 to 1.5 eV": 0.89}, "shares_at_the_fermi_level_percent": {"Rh 4d": 54, "Ir 5d": 24, "W 5d": 17, "the rest": 6}, "states_at_the_fermi_level_per_eV_per_atom_of_its_element": {"W 5d": 0.45, "Rh 4d": 0.73, "Ir 5d": 0.67}}, "structure": {"cell": {"a": 5.467, "b": 9.51, "c": 4.362}, "sites": [["W", "4c", 0, 0.1685, 0.25], ["Rh", "8g", 0.2493, 0.9182, 0.25], ["Ir", "4c", 0, 0.6669, 0.25]], "relaxed_in": "r²SCAN", "starting_structure": "a calculated one from the Open Quantum Materials Database"}, "ground_state": {"method": "r²SCAN", "program": "our DFT code", "energy_above_hull_meV_per_atom": 3, "magnetic_order": "none"}, "notes_on_the_results": {"notes": ["Within 1.5 eV of the Fermi level the density of states, per eV and atom and averaged over about 0.1 eV, is highest (1.45) at the lower end of that range. Within 1.5 eV of the Fermi level it is lowest (0.45) at −0.50 eV."]}, "run_times": {"this_property": ["Our DFT code, r²SCAN single point with density of states (8 atoms, 8×8×8 k-mesh, 2,940-point k-mesh for the density of states): 55 s on 16 vCPUs (Intel Xeon)."]}}